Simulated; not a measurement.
{"formula": "Cr2ZrSbO8", "space_group": "Cmmm", "property": "electric field gradients and quadrupole couplings", "method": {"name": "r²SCAN+U (U = 1 eV on Cr)", "program": "dft", "known_error": "In our tests on 74 crystals, none a known magnet or with a U, 83 quadrupole couplings lay typically 10% from the measured ones, but small ones can be far off, and in four salts with nearly degenerate d orbitals Fe's Mössbauer splittings were mostly 1.6 to 3 times too large."}, "notes": ["The gradients are for atoms at rest. Vzz is the tensor's principal value of largest size. A coupling is the size of eQVzz/h, for the isotope's tabulated quadrupole moment Q (Stone, IAEA, INDC(NDS)-0833, 2021). A site's number counts its element's sites in the structure's order.", "Spin–orbit coupling is left out, which can move the gradients at and beside Sb. In our tests it moved some heavy elements' by next to nothing, and Bi's in Bi₂Se₃ by over half.", "The gradients are those of the magnetic state, whose order, uneven filling of the orbitals or slight distortion can give a site a gradient or an asymmetry that the structure's symmetry forbids. Where it makes a site's atoms differ, the largest is given. An NQR line leaves out the hyperfine field of that order, which would split it.", "The remaining notes are on the crystal's structure and ground state.", "r²SCAN+U can choose the wrong magnetic order, or give one to a crystal that really has none."], "caution": "Some of these results are doubtful; see the notes after them.", "structure": {"cell": {"a": 6.519, "b": 6.518, "c": 6.215}, "sites": [["Cr", "4k", 0, 0, 0.25], ["Zr", "2b", 0.5, 0, 0], ["Sb", "2c", 0.5, 0, 0.5], ["O", "4g", 0.1821, 0, 0], ["O", "4h", 0.1932, 0, 0.5], ["O", "8n", 0, 0.2993, 0.2608]], "relaxed_in": "r²SCAN+U (U = 1 eV on Cr)", "starting_structure": "a calculated one from the Alexandria database"}, "values": {"sites": {"Cr": {"Vzz_1e21_V_per_m2": -2.54, "asymmetry": 0.12, "isotope": "53Cr", "quadrupole_coupling_size_MHz": 9.23, "highest_NQR_line_MHz": 4.62}, "Zr": {"Vzz_1e21_V_per_m2": 10.3, "asymmetry": 0.21, "isotope": "91Zr", "quadrupole_coupling_size_MHz": 43.9, "highest_NQR_line_MHz": 13.0}, "Sb": {"Vzz_1e21_V_per_m2": 1.03, "asymmetry": 0.96, "Vzz_axis": "along b", "isotope": "121Sb", "quadrupole_coupling_size_MHz": 13.6, "highest_NQR_line_MHz": 3.61}, "O1": {"Vzz_1e21_V_per_m2": 2.79, "asymmetry": 0.45, "isotope": "17O", "quadrupole_coupling_size_MHz": 1.73, "highest_NQR_line_MHz": 0.5}, "O2": {"Vzz_1e21_V_per_m2": 8.28, "asymmetry": 0.99, "isotope": "17O", "quadrupole_coupling_size_MHz": 5.13, "highest_NQR_line_MHz": 1.36}, "O3": {"Vzz_1e21_V_per_m2": 8.67, "asymmetry": 0.52, "isotope": "17O", "quadrupole_coupling_size_MHz": 5.37, "highest_NQR_line_MHz": 1.54}}}, "ground_state": {"method": "r²SCAN+U", "program": "dft", "energy_above_hull_meV_per_atom": 90, "magnetic_order": "ferromagnetic"}, "notes_on_the_results": {"notes": ["By Löwdin's projections, Sb's p orbital along the axis of Vzz holds 0.58 electrons, and the two across it 0.58 each on average. These counts move charge from anions to cations, so they compare only between sites with like neighbours, and to about 0.03 electron. In our tests an imbalance of under 0.2 electron followed the gradient poorly.", "At Cr, Zr, O1, O2 and O3, a coarser mesh of k-points may change the gradient by up to a quarter, or by 0.04 × 10²¹ V/m² where it is small.", "Where the asymmetry is near 1, Vzz's sign and axis say little.", "The remaining notes are on the crystal's structure and ground state.", "The electrons with a U may settle in several states, and this is the lowest that a search found in this cell.", "The ground state's Fermi level lies about 0.6 eV below a gap of about 1.3 eV, with 1 hole between them for every 12 atoms.", "The crystal comes out as a metal with its U, which suits insulators: a U favours moments, and an order of charges or orbitals that would open a gap can be missed."]}, "run_times": {"this_property": ["r²SCAN+U single point with electric field gradients, 2 runs (12 atoms, spin-polarised): 39 s (640 k-points) and 40 s (1,372 k-points) on 16 vCPUs (AMD EPYC).", "r²SCAN+U single point (12 atoms, 768 k-points, spin-polarised): 37 s on 16 vCPUs (AMD EPYC).", "Together these used 31 vCPU-minutes."]}}